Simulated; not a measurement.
{"formula": "InGeSe", "space_group": "R-3m", "property": "infrared spectrum", "method": {"name": "r²SCAN+rVV10, from the harmonic vibrations at Γ and the Born charges, with the response to a field in r²SCAN", "program": "dft", "known_error": "In our tests of r²SCAN on 200 measured infrared and Raman lines of 41 crystals, half of the frequencies were within 1.6% and nine in ten within 7%, soft ones worst, but no intensity was compared with a measurement."}, "notes": ["By symmetry, the optical modes are 3A1g + 3Eg, seen in Raman spectra alone; and 2A2u + 2Eu, seen in infrared spectra alone.", "The lines are at their harmonic, transverse frequencies. Stability away from Γ wasn't calculated. Intensities are areas, averaged over directions and for a mole of the formula as it's written. A relative one has the largest as 100, and is null where symmetry forbids the line. Brackets give the direction of the field that is absorbed. Only the main shares of the kinetic energy are given. A line with no motion named may still stretch bonds."], "caution": "The crystal's structure or ground state is in some doubt; see the notes after the results.", "values": {"infrared_active_lines": 4, "strongest_line_cm-1": 175, "its_intensity_km_per_mol": 261, "total_intensity_km_per_mol": 305, "highest_polar_longitudinal_frequency_cm-1": 231, "lines": [{"frequency_cm-1": 37, "symmetry": "Eg", "relative_intensity": null, "raman_active": true, "kinetic_energy": "In 61%, Se 38%"}, {"frequency_cm-1": 50, "symmetry": "Eu (⊥ c)", "relative_intensity": 0, "raman_active": false, "kinetic_energy": "Ge 73%, In 17%"}, {"frequency_cm-1": 84, "symmetry": "A1g", "relative_intensity": null, "raman_active": true, "kinetic_energy": "Se 50%, In 46%"}, {"frequency_cm-1": 154, "symmetry": "A2u (∥ c)", "relative_intensity": 3, "raman_active": false, "kinetic_energy": "Se 52%, Ge 48%"}, {"frequency_cm-1": 175, "symmetry": "Eu (⊥ c)", "relative_intensity": 100, "raman_active": false, "kinetic_energy": "Se 60%, In 39%"}, {"frequency_cm-1": 176, "symmetry": "Eg", "relative_intensity": null, "raman_active": true, "kinetic_energy": "Se 61%, In 39%"}, {"frequency_cm-1": 204, "symmetry": "A1g", "relative_intensity": null, "raman_active": true, "kinetic_energy": "Se 47%, In 38%"}, {"frequency_cm-1": 225, "symmetry": "A2u (∥ c)", "relative_intensity": 13, "raman_active": false, "kinetic_energy": "In 57%, Ge 25%, Se 18%", "motion": "stretches In–Ge"}, {"frequency_cm-1": 268, "symmetry": "A1g", "relative_intensity": null, "raman_active": true, "kinetic_energy": "Ge 83%, In 15%", "motion": "stretches In–Ge"}, {"frequency_cm-1": 279, "symmetry": "Eg", "relative_intensity": null, "raman_active": true, "kinetic_energy": "Ge 100%", "motion": "stretches Ge–Ge"}]}, "structure": {"cell": {"a": 4.016, "c": 35.148}, "sites": [["In", "6c", 0, 0, 0.2529], ["Ge", "6c", 0, 0, 0.1784], ["Se", "6c", 0, 0, 0.378]], "relaxed_in": "r²SCAN+rVV10", "starting_structure": "a calculated one from the Alexandria database"}, "ground_state": {"method": "r²SCAN+rVV10", "program": "dft", "energy_above_hull_meV_per_atom": 6, "magnetic_order": "none"}, "notes_on_the_results": {"notes": ["The Born charges, as means over directions and each element's atoms, are 2.20 for In, −0.10 for Ge and −2.11 for Se.", "The remaining notes are on the crystal's structure and ground state.", "In r²SCAN+rVV10, a gap as narrow as this crystal's is often half the real one, or less."]}, "run_times": {"this_property": ["r²SCAN+rVV10 finite-difference Γ-point phonons with their ground state (6 atoms, 338 k-points): 2.1 min on 16 vCPUs (AMD EPYC).", "r²SCAN DFPT permittivity and Born charges with their ground state (6 atoms, 338 k-points, 8,664-point non-uniform k-mesh for the field's response in a reduced basis): 24 min on 32 vCPUs (AMD EPYC).", "Together these used 13 vCPU-hours."]}}